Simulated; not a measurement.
{"formula": "BaAgAu10", "space_group": "Pmmm", "property": "orbital make-up of the electronic states", "method": {"name": "r²SCAN, with Löwdin's projections of the states", "program": "our DFT code", "known_error": "In our tests on 61 crystals, our DFT code and VASP agreed within 0.05 eV on a centre and 1 point on a share nine times in ten, but another choice of orbitals often changes a share by 10 to 60% of itself, and typically moves a centre by 0.1 eV, or by 0.3 for an early metal's d and 0.7 for a metal's p."}, "notes": ["Our DFT code projects the states on free atoms' orbitals, made orthogonal by Löwdin's method, and our own script averages over energy, so counts and shares are approximate.", "A shell's centre is the mean energy of the middle 80% of its filled states, over all its element's atoms, and its marks are the means around their 10% and 90% points. Its count includes its share of the bonds, so a formally empty shell has one too.", "Energies are from the Fermi level, and states are counted down to −12 eV, or −17 for Ba 5p. A shell may have gaps between its marks, so its centre is a mean and needn't be a level. Weight in a distant band can pull a mark far out, and the centre too.", "Densities of states are of both spins, and are converged to about 5%, except beside narrow peaks and in dips. Those at the Fermi level are averaged over about 0.1 eV, so beside a steep edge they take in its tail.", "The empty d shell of Ba is projected on for the shares, and not for the counts.", "The d shell of Ba is wide enough to take in part of the neighbours' states, so its weight at the Fermi level can be too high.", "These states are calculated without spin–orbit coupling, which would split Au 5d and Ba 5p."], "caution": "Some of these results are doubtful; see the notes after them.", "values": {"filled_shells": {"Ba 5p": {"electrons_per_atom": 6.0, "centre_eV": -13.77, "lower_mark_eV": -13.8, "upper_mark_eV": -13.3}, "Ag 4d": {"electrons_per_atom": 9.9, "centre_eV": -4.0, "lower_mark_eV": -5.3, "upper_mark_eV": -3.1}, "Au 5d": {"electrons_per_atom": 9.8, "centre_eV": -4.4, "lower_mark_eV": -6.3, "upper_mark_eV": -2.6}}, "states_at_the_fermi_level_per_eV_per_atom": 0.24, "mean_states_per_eV_per_atom_in_ranges_from_the_fermi_level": {"−1.5 to 0 eV": 0.23, "−0.3 to 0 eV": 0.26, "0 to 0.3 eV": 0.24, "0 to 1.5 eV": 0.33}, "shares_at_the_fermi_level_percent": {"Au 5d": 23, "Ba 5d": 11, "the rest": 65}, "states_at_the_fermi_level_per_eV_per_atom_of_its_element": {"Ba 5d": 0.33, "Ag 4d": 0.013, "Au 5d": 0.068}}, "structure": {"cell": {"a": 4.666, "b": 5.565, "c": 9.701}, "sites": [["Ba", "1a", 0, 0, 0], ["Ag", "1g", 0, 0.5, 0.5], ["Au", "1d", 0.5, 0, 0.5], ["Au", "1f", 0.5, 0.5, 0], ["Au", "2q", 0, 0, 0.3481], ["Au", "2r", 0, 0.5, 0.2027], ["Au", "4v", 0.5, 0.2471, 0.2492]], "relaxed_in": "r²SCAN", "starting_structure": "a calculated one from the Alexandria database"}, "ground_state": {"method": "r²SCAN", "program": "our DFT code", "energy_above_hull_meV_per_atom": 36, "magnetic_order": "none"}, "notes_on_the_results": {"notes": ["Within 1.5 eV of the Fermi level the density of states, per eV and atom and averaged over about 0.1 eV, is highest (0.43) at the upper end of that range. Within 1.5 eV of the Fermi level it is lowest (0.19) at −0.60 eV.", "The rest of the states lies in shells that aren't named, such as most elements' outer s, or in no orbital, as between the atoms. At the Fermi level it is so large that the named shells are a poor description. Most metals' empty p shells aren't projected on, so their neighbours' counts and shares take in part of that weight."]}, "run_times": {"this_property": ["Our DFT code, r²SCAN single point with density of states, 2 runs (12 atoms, 224 k-points, 1,176-point k-mesh for the density of states): 58 to 97 s each on 16 vCPUs (Intel Xeon).", "Of these, the runs added for the analysis of the shells (methods run: r²SCAN) used 15 vCPU-minutes.", "Of these, the runs added for the analysis of the Fermi level (methods run: r²SCAN) used 26 vCPU-minutes.", "A calculation may also rest on runs that weren't added for it."]}}